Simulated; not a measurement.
{"formula": "(NH4)2C2O4·H2O", "space_group": "P2_12_12", "property": "phonon spectrum", "method": {"name": "harmonic phonons by finite displacements in r²SCAN+rVV10", "program": "The DFT code for the forces and phonopy 4.13 for the dynamical matrices, with our own scripts for the force constants, their interpolation and the sums", "known_error": "In our tests of r²SCAN on insulators without moments, the highest optical frequency at Γ, without any longitudinal shift, was typically 1.3% from the measured one (91 crystals) and the entropy at 298 K 1.2% (62), with nine in ten within about 6 and 4%, but one soft polar mode was 30% too low. Those tests had phonopy's usual interpolation, and not this one, which hasn't been tested against measurement. It's least sure for the softest sound waves, which it can make too stiff or too soft, and so for the displacements, above all in layers, chains or molecules."}, "notes": ["The force constants are from frozen waves at 8 distinct wavevectors, on a superlattice that is at least 7 Å across. One further wave was calculated apart, and the interpolation doesn't use it.", "The LO–TO splitting is from Born charges and ε∞ found by perturbation theory with r²SCAN.", "The optical frequencies at Γ are without the shift of the longitudinal modes.", "The sums over the modes are given whether or not the crystal survives to each temperature, and leave out anharmonicity and thermal expansion.", "The low modes, which move whole molecules or free atoms against one another, weren't tested against measurement.", "An instability between the calculated wavevectors could be missed, as could a weak one to a uniform strain.", "The Debye temperature is that of a Debye spectrum with the same mean frequency, and can lie far from the usual one, which rests on the sound waves.", "Wavevectors q are in the reciprocal axes of the conventional cell.", "The remaining notes are on the crystal's structure and ground state.", "In a crystal of molecules, the gap in r²SCAN+rVV10 was typically 35 to 45% narrower than by G₀W₀ in our tests."], "caution": "Some of these results are doubtful; see the notes after them.", "structure": {"cell": {"a": 7.959, "b": 10.313, "c": 3.614}, "sites": [["C", "4c", 0.0939, 0.478, 0.4308], ["H", "4c", 0.0161, 0.7348, 0.761], ["H", "4c", 0.0597, 0.8561, 0.0718], ["H", "4c", 0.0982, 0.02, 0.4806], ["H", "4c", 0.1458, 0.706, 0.1128], ["H", "4c", 0.2066, 0.8064, 0.7661], ["O", "2a", 0, 0, 0.3245], ["O", "4c", 0.1233, 0.3608, 0.5013], ["O", "4c", 0.2028, 0.5623, 0.3571], ["N", "4c", 0.1064, 0.7769, 0.9291]], "relaxed_in": "r²SCAN+rVV10", "starting_structure": "a measured one from the Crystallography Open Database"}, "values": {"has_imaginary_modes": false, "highest_frequency_cm-1": 3410, "optical_frequencies_at_gamma_cm-1": [68, 75, 77, 82, 95, 95, 108, 110, 116, 116, 129, 146, 173, 178, 180, 204, 205, 216, 218, 242, 248, 250, 250, 250, 258, 270, 275, 278, 307, 352, 368, 427, 433, 466, 489, 513, 517, 520, 524, 527, 527, 535, 538, 556, 562, 562, 566, 644, 646, 688, 692, 755, 759, 859, 861, 870, 871, 871, 874, 946, 949, 1330, 1335, 1449, 1451, 1452, 1460, 1463, 1464, 1471, 1484, 1489, 1493, 1504, 1514, 1519, 1533, 1599, 1607, 1609, 1628, 1642, 1681, 1745, 1747, 1771, 1775, 1790, 1793, 1795, 1798, 3092, 3093, 3105, 3109, 3123, 3125, 3127, 3129, 3134, 3138, 3139, 3140, 3145, 3153, 3156, 3240, 3338, 3341, 3345, 3345], "highest_longitudinal_frequency_at_gamma_cm-1": 3410, "frequencies_at_zone_boundary_cm-1": {"q = (0, 1/2, 0)": [43, 43, 49, 49, 77, 77, 88, 88, 108, 108, 114, 114, 126, 126, 154, 154, 164, 164, 209, 209, 217, 217, 240, 240, 245, 245, 258, 258, 275, 275, 337, 337, 362, 362, 430, 430, 476, 476, 518, 518, 521, 521, 529, 529, 533, 533, 557, 557, 566, 566, 645, 645, 690, 690, 758, 758, 861, 861, 872, 872, 877, 877, 948, 948, 1334, 1334, 1450, 1450, 1457, 1457, 1464, 1464, 1476, 1476, 1493, 1493, 1516, 1516, 1533, 1533, 1604, 1604, 1635, 1635, 1680, 1680, 1747, 1747, 1773, 1773, 1791, 1791, 1797, 1797, 3093, 3093, 3107, 3107, 3125, 3125, 3127, 3127, 3136, 3136, 3143, 3143, 3153, 3153, 3241, 3241, 3339, 3339, 3345, 3345], "q = (1/2, 0, 0)": [54, 54, 59, 59, 85, 85, 89, 89, 93, 93, 115, 115, 124, 124, 171, 171, 182, 182, 204, 204, 214, 214, 237, 237, 257, 257, 269, 269, 278, 278, 282, 282, 364, 364, 424, 424, 476, 476, 519, 519, 523, 523, 526, 526, 536, 536, 560, 560, 564, 564, 643, 643, 712, 712, 784, 784, 819, 819, 861, 861, 916, 916, 936, 936, 1344, 1344, 1450, 1450, 1456, 1456, 1467, 1467, 1480, 1480, 1488, 1488, 1509, 1509, 1527, 1527, 1607, 1607, 1611, 1611, 1663, 1663, 1759, 1759, 1762, 1762, 1793, 1793, 1795, 1795, 3101, 3101, 3114, 3114, 3125, 3125, 3131, 3131, 3136, 3136, 3140, 3140, 3153, 3153, 3183, 3183, 3342, 3342, 3393, 3393], "q = (1/2, 1/2, 0)": [67, 67, 70, 70, 72, 72, 86, 86, 99, 99, 114, 114, 134, 134, 154, 154, 180, 180, 208, 208, 219, 219, 225, 225, 260, 260, 262, 262, 285, 285, 293, 293, 366, 366, 423, 423, 473, 473, 517, 517, 524, 524, 532, 532, 533, 533, 557, 557, 566, 566, 643, 643, 710, 710, 780, 780, 822, 822, 861, 861, 918, 918, 936, 936, 1338, 1338, 1450, 1450, 1461, 1461, 1465, 1465, 1479, 1479, 1486, 1486, 1517, 1517, 1525, 1525, 1607, 1607, 1617, 1617, 1664, 1664, 1759, 1759, 1761, 1761, 1793, 1793, 1795, 1795, 3105, 3105, 3105, 3105, 3124, 3124, 3129, 3129, 3134, 3134, 3141, 3141, 3173, 3173, 3176, 3176, 3342, 3342, 3389, 3389], "q = (0, 0, 1/2)": [69, 71, 79, 79, 91, 95, 100, 102, 110, 118, 127, 130, 132, 142, 158, 188, 194, 203, 207, 207, 217, 228, 230, 230, 236, 257, 261, 271, 272, 274, 288, 288, 346, 358, 445, 449, 462, 472, 497, 499, 508, 511, 531, 536, 539, 541, 543, 544, 550, 551, 650, 651, 709, 711, 756, 759, 846, 847, 866, 868, 869, 870, 949, 953, 1326, 1328, 1446, 1448, 1466, 1493, 1497, 1498, 1515, 1515, 1518, 1520, 1522, 1525, 1539, 1540, 1580, 1581, 1599, 1602, 1609, 1611, 1717, 1718, 1737, 1744, 1754, 1755, 1760, 1761, 3092, 3093, 3104, 3104, 3118, 3120, 3132, 3132, 3133, 3136, 3137, 3148, 3150, 3159, 3181, 3201, 3333, 3335, 3338, 3339], "q = (1/2, 0, 1/2)": [69, 69, 90, 90, 97, 97, 113, 113, 115, 115, 131, 131, 139, 139, 166, 166, 198, 198, 213, 213, 231, 231, 240, 240, 243, 243, 259, 259, 260, 260, 293, 293, 357, 357, 434, 434, 464, 464, 500, 500, 508, 508, 535, 535, 540, 540, 543, 543, 550, 550, 647, 647, 723, 723, 765, 765, 806, 806, 867, 867, 909, 909, 938, 938, 1327, 1327, 1447, 1447, 1478, 1478, 1500, 1500, 1513, 1513, 1517, 1517, 1531, 1531, 1533, 1533, 1577, 1577, 1599, 1599, 1617, 1617, 1729, 1729, 1732, 1732, 1755, 1755, 1757, 1757, 3097, 3097, 3098, 3098, 3119, 3119, 3129, 3129, 3137, 3137, 3143, 3143, 3160, 3160, 3174, 3174, 3332, 3332, 3353, 3353], "q = (0, 1/2, 1/2)": [72, 72, 87, 87, 92, 92, 99, 99, 114, 114, 124, 124, 134, 134, 169, 169, 197, 197, 216, 216, 225, 225, 232, 232, 243, 243, 268, 268, 275, 275, 282, 282, 351, 351, 447, 447, 468, 468, 502, 502, 505, 505, 532, 532, 540, 540, 545, 545, 549, 549, 650, 650, 710, 710, 758, 758, 847, 847, 867, 867, 870, 870, 951, 951, 1327, 1327, 1447, 1447, 1482, 1482, 1495, 1495, 1516, 1516, 1517, 1517, 1525, 1525, 1540, 1540, 1580, 1580, 1601, 1601, 1610, 1610, 1718, 1718, 1741, 1741, 1754, 1754, 1761, 1761, 3093, 3093, 3104, 3104, 3119, 3119, 3132, 3132, 3134, 3134, 3141, 3141, 3156, 3156, 3191, 3191, 3333, 3333, 3339, 3339], "q = (1/2, 1/2, 1/2)": [82, 82, 86, 86, 100, 100, 106, 106, 113, 113, 126, 126, 136, 136, 180, 180, 196, 196, 209, 209, 229, 229, 231, 231, 250, 250, 256, 256, 272, 272, 286, 286, 356, 356, 433, 433, 466, 466, 504, 504, 504, 504, 532, 532, 540, 540, 546, 546, 548, 548, 647, 647, 723, 723, 765, 765, 806, 806, 867, 867, 909, 909, 938, 938, 1327, 1327, 1447, 1447, 1485, 1485, 1492, 1492, 1514, 1514, 1516, 1516, 1531, 1531, 1533, 1533, 1577, 1577, 1599, 1599, 1617, 1617, 1730, 1730, 1731, 1731, 1754, 1754, 1758, 1758, 3097, 3097, 3098, 3098, 3119, 3119, 3129, 3129, 3139, 3139, 3140, 3140, 3166, 3166, 3169, 3169, 3332, 3332, 3353, 3353]}, "dispersion_cm-1": {"(ζ, 0, 0)": {"ζ = 0": [0, 0, 0, 68, 75, 77, 82, 95, 95, 108, 110, 116, 117, 129, 146, 173, 178, "…", 3156, 3240, 3341, 3345, 3345, 3410], "ζ = 1/4*": [29, 32, 60, 70, 73, 79, 89, 92, 100, 101, 105, 112, 118, 128, 160, "…", 3217, 3341, 3344, 3366, 3407], "ζ = 1/2": [54, 54, 59, 59, 85, 85, 89, 89, 93, 93, 115, 115, 124, 124, 171, 171, 182, 182, 204, 204, 214, 214, 237, 237, 257, 257, 269, 269, 278, 278, "…", 3140, 3140, 3153, 3153, 3183, 3183, 3342, 3342, 3393, 3393]}, "(0, ζ, 0)": {"ζ = 0": [0, 0, 0, 68, 75, 77, 83, 95, 95, 110, 110, 116, 116, 129, 146, 173, 178, "…", 3240, 3242, 3338, 3341, 3345, 3345], "ζ = 1/4*": [23, 26, 51, 59, 71, 75, 83, 92, 95, 110, 112, 118, 120, 134, 149, "…", 3242, 3339, 3341, 3345, 3345], "ζ = 1/2": [43, 43, 49, 49, 77, 77, 88, 88, 108, 108, 114, 114, 126, 126, 154, 154, 164, 164, 209, 209, 217, 217, 240, 240, 245, 245, 258, 258, 275, 275, "…", 3143, 3143, 3153, 3153, 3241, 3241, 3339, 3339, 3345, 3345]}, "(0, 0, ζ)": {"ζ = 0": [0, 0, 0, 68, 75, 77, 82, 95, 95, 108, 116, 116, 118, 130, 146, 173, 178, "…", 3240, 3338, 3341, 3345, 3346], "ζ = 1/4*": [54, 65, 80, 80, 84, 93, 101, 106, 110, 111, 112, 117, 122, 145, 161, "…", 3202, 3336, 3339, 3341, 3344], "ζ = 1/2": [69, 71, 79, 79, 91, 95, 100, 102, 109, 117, 127, 130, 132, 142, 158, 188, "…", 3201, 3333, 3335, 3338, 3339]}}, "density_of_states": {"bin_width_cm-1": 200, "percent_of_modes": [16, 14, 14, 5, 7, 0, 2, 14, 11, 0, 0, 0, 0, 0, 0, 14, 4, 0]}, "mean_frequency_cm-1": 1199, "mean_frequency_by_element_cm-1": {"C": 952, "H": 1734, "O": 456, "N": 628}, "debye_temperature_of_the_mean_frequency_K": 2300, "widest_gap_cm-1": 1294, "branch_groups": [{"branches": 34, "range_cm-1": [0, 373], "kinetic_energy_percent": {"O": 56, "N": 28}}, {"branches": 2, "range_cm-1": [423, 454], "kinetic_energy_percent": {"O": 58, "C": 30}}, {"branches": 2, "range_cm-1": [462, 489], "kinetic_energy_percent": {"O": 70, "H": 21}}, {"branches": 12, "range_cm-1": [497, 566], "kinetic_energy_percent": {"H": 93}}, {"branches": 2, "range_cm-1": [643, 651], "kinetic_energy_percent": {"O": 50, "C": 46}}, {"branches": 2, "range_cm-1": [688, 723], "kinetic_energy_percent": {"H": 86}}, {"branches": 2, "range_cm-1": [755, 785], "kinetic_energy_percent": {"O": 54, "H": 25, "C": 20}}, {"branches": 6, "range_cm-1": [806, 918], "kinetic_energy_percent": {"C": 38, "H": 33, "O": 29}}, {"branches": 2, "range_cm-1": [936, 953], "kinetic_energy_percent": {"H": 77, "O": 17}}, {"branches": 2, "range_cm-1": [1326, 1350], "kinetic_energy_percent": {"O": 54, "C": 44}}, {"branches": 14, "range_cm-1": [1446, 1540], "kinetic_energy_percent": {"H": 74, "C": 11}}, {"branches": 6, "range_cm-1": [1577, 1687], "kinetic_energy_percent": {"C": 43, "H": 38, "O": 19}}, {"branches": 8, "range_cm-1": [1717, 1798], "kinetic_energy_percent": {"H": 99}}, {"branches": 16, "range_cm-1": [3092, 3242], "kinetic_energy_percent": {"H": 93}}, {"branches": 4, "range_cm-1": [3332, 3410], "kinetic_energy_percent": {"H": 94}}], "zero_point_energy_meV_per_atom": 223.0, "vibrational_free_energy_meV_per_atom": {"50 K": 223, "100 K": 222, "200 K": 216, "298 K": 207, "600 K": 158, "1000 K": 58}, "vibrational_entropy_J_per_K_mol_atoms": {"50 K": 0.9, "100 K": 3.1, "200 K": 7.3, "298 K": 11.0, "600 K": 19.7, "1000 K": 28.4}, "isochoric_heat_capacity_J_per_K_mol_atoms": {"50 K": 1.9, "100 K": 4.5, "200 K": 7.9, "298 K": 10.2, "600 K": 15.0, "1000 K": 18.8}, "isochoric_specific_heat_at_298_K_J_per_g_K": 1.37, "mean_on_site_force_constant_N_per_m": {"C": 856, "H": 247, "O": 434, "N": 988}, "rms_displacement_along_one_axis_at_298_K_Å": {"C": 0.124, "H": 0.183, "O": 0.153, "N": 0.138}, "rms_displacement_along_one_axis_at_0_K_Å": {"C": 0.061, "H": 0.137, "O": 0.075, "N": 0.074}, "rms_displacement_by_axis_at_298_K_Å": {"C": {"a": 0.107, "b": 0.122, "c": 0.141}, "H": {"a": 0.178, "b": 0.18, "c": 0.191}, "O": {"a": 0.123, "b": 0.137, "c": 0.19}, "N": {"a": 0.138, "b": 0.132, "c": 0.143}}}, "ground_state": {"method": "r²SCAN+rVV10", "program": "dft", "energy_above_hull_meV_per_atom": 25, "magnetic_order": "none"}, "notes_on_the_results": {"notes": ["For the interpolation, each force constant, apart from the dipoles' part, which is summed by Ewald's method, is shared among its pair's periodic images, with weights that fall as the seventh power of their distance, and the shares are then adjusted to meet Born and Huang's conditions of rotational invariance and zero stress. That leaves the modes at the superlattice's own wavevectors as they were calculated.", "Calculated apart, the lowest mode is 39 cm⁻¹ at q = (0, 0, 1/6), where the interpolation gives 40.", "The zone's boundary is listed only where a wave doubles the cell. The softest mode there has 61% of its kinetic energy on O, 17% on N and 15% on C, and moves the atoms mostly along c.", "The displacements are rough, since they rest on long waves that slide layers, chains or molecules past one another.", "The dispersion's lines are in the reciprocal axes of the conventional cell, and run from Γ up to the wave that doubles the primitive cell. A point with * is interpolated, which is least sure for the lowest branches, and can make a real mode imaginary, or an imaginary one real. At ζ = 0 the longitudinal modes have their shift for that direction. On a superlattice under 10 Å across, a low mode with * can be off by half or more, as one was in our test of HfVGe. Only the lowest and the highest modes are listed, and … stands for the rest.", "The remaining notes are on the crystal's structure and ground state.", "Its volume ends 6% smaller than in the measured structure from which it began. The calculation leaves out thermal and zero-point expansion."]}, "run_times": {"this_property": ["r²SCAN+rVV10 single point (38 atoms, 48 k-points): 29 s on 4 vCPUs (Intel Xeon).", "r²SCAN+rVV10 single point, 290 runs: from 6 s (38 atoms, 48 k-points) to 84 s (228 atoms, 8 k-points) on 16 vCPUs (Intel Xeon), summing to 1.7 h.", "r²SCAN DFPT permittivity and Born charges with their ground state (38 atoms, 40 k-points, further k-points of its own for the field's response): 19 s on 16 vCPUs (Intel Xeon).", "phonopy, phonon spectrum and thermal properties from given force constants (38 atoms): 9 s on 4 vCPUs (AMD EPYC).", "phonopy, phonon spectrum and thermal properties from given force constants (38 atoms): 2.0 min on 1 vCPU (Intel Xeon).", "phonopy, phonon density of states from given force constants (38 atoms): 27 s on 1 vCPU (Intel Xeon).", "phonopy, phonon dispersion from given force constants (38 atoms): 3 s on 1 vCPU (Intel Xeon).", "Together these used 27 vCPU-hours."]}}